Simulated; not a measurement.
{"formula": "Sc6RhTe2", "space_group": "P-62m", "property": "surface energy and work function", "of": {"face": "(1 1 -2 0)", "terminations": ["Sc, with 2 Sc at 2.10 Å beneath it as cut", "Sc, with 2 Sc at 0.35 Å and RhTe2 at 1.87 Å beneath it as cut"]}, "method": {"name": "r²SCAN on a slab", "program": "dft", "known_error": "In our r²SCAN tests on four faces of Fe and Ni, work functions were 0.25 to 1.0 eV too low, and Fe's mean surface energy matched measurement; other magnets' are untested."}, "notes": ["Those differ slightly, which adds to the error of any difference between the runs, and can by itself fail a check.", "The slab was started in the crystal's magnetic order, and no other was tried at the face.", "The surface stress is rough: in our test on one face of a metal, it went from 0.8 to 1.9 N/m with the mesh and the thickness.", "The cut isn't flat, but goes round some atoms.", "The cut breaks 23.5 Sc–Te (3.01 to 3.06 Å) and 15.7 Sc–Sc (3.43 Å) bonds per nm², for the two new faces together.", "The slab's two sides differ, so its energy and stress are their means, and any pair of numbers is in the order of the terminations.", "The slab is bare and stoichiometric. A learned potential (PET-OMat) chose its cut and starting positions, from which r²SCAN relaxed it, with its middle held. A reconstruction may have been missed, and no other thickness was tried.", "The values leave out spin–orbit coupling."], "caution": "The crystal's structure or ground state is in some doubt; see the notes after the results.", "structure": {"cell": {"a": 7.769, "c": 3.795}, "sites": [["Sc", "3f", 0.391, 0, 0], ["Sc", "3g", 0.7591, 0, 0.5], ["Rh", "1a", 0, 0, 0], ["Te", "2d", "1/3", "2/3", 0.5]], "relaxed_in": "r²SCAN", "starting_structure": "a measured one from the Crystallography Open Database", "slab": {"atoms": 27, "thickness_A": 11.7, "surface_cell": {"a": 3.79, "b": 13.46, "gamma": 90.0}}}, "values": {"mean_surface_energy_J_per_m2": 0.98, "work_function_eV": [2.97, 3.29], "mean_tensile_surface_stress_averaged_over_directions_N_per_m": 0.0, "outer_atoms_move_out_from_slab_middle_A": [{"Sc": -0.11}, {"Sc": 0.13}]}, "ground_state": {"method": "r²SCAN", "program": "dft", "energy_above_hull_meV_per_atom": 0, "magnetic_order": "ferromagnetic", "kind_of_order_is_decided_in_this_method": false}, "notes_on_the_results": {"notes": ["Another cut of this face gives 0.95 J/m², as the mean of its two sides.", "The remaining notes are on the crystal's structure and ground state.", "The magnetic order is undecided, since the lowest states are too close to rank with confidence. DFT often gives a metal weak moments that the real one lacks, so this one's may not be real."]}, "run_times": {"this_property": ["The learned potential PET-OMat, first guess at the structure, which DFT may not use (9 atoms): 7 s on 4 vCPUs (Intel Xeon).", "The learned potential PET-OMat, screening and relaxations of candidate slabs, 3 runs (at most 96 atoms): from 39 s (1 face) to 2.3 min (9 faces) on 16 vCPUs (AMD EPYC), summing to 4.2 min.", "r²SCAN relaxation in a fixed cell, 4 runs (spin-polarised, cell with vacuum): from 63 s (27 atoms, 25 k-points, 5 steps) to 3.1 min (27 atoms, 30 k-points, 4 steps) on 16 vCPUs (AMD EPYC), summing to 9.4 min.", "r²SCAN single point, 7 runs (spin-polarised): from 34 s (9 atoms, 882 k-points) to 2.8 min (27 atoms, 75 k-points, cell with vacuum) on 16 vCPUs (AMD EPYC), summing to 11 min.", "r²SCAN single point (27 atoms, 75 k-points, spin-polarised, cell with vacuum): 9 s on one H100 GPU.", "r²SCAN single point, 2 runs (9 atoms, 1,275 k-points, spin-polarised): 35 to 46 min each on 4 vCPUs (Intel Xeon).", "Together these used 12 vCPU-hours and 9 s of an H100.", "These runs were for 4 cuts of its faces together."]}}